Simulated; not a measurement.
{"material": "MoSTe on MoSeS", "family": "stacked monolayers of transition-metal dichalcogenides", "design": {"first": "MoSeS", "second": "MoSTe"}, "what": "The band offsets of one monolayer on another. The barrier for an electron is the second sheet's conduction edge less the first's, and for a hole the first's valence edge less the second's. Where a sheet's two faces are of different elements, the one named last faces the other sheet. A polar sheet's free structure may be given either way up. No sheet's stability was tested. Structures are Cartesian, in Å.", "method": "Each free sheet is relaxed in r²SCAN+rVV10 within its structure type, after a rough relaxation in PBEsol. Its band edges against the vacuum are HSE06's, with r²SCAN's shift by spin–orbit coupling. A slightly strained common cell, relaxed in r²SCAN+rVV10, adds the dipole that joining makes. It stands for a twisted or incommensurate stack, on which the spacing and binding depend. The sheets' mixing of states and screening of each other are left out, as are excitons, and an alloy is one ordered cell. All is in VASP, without spin polarisation.", "check_against_measurements": {"summary": "Five measured barriers for electrons, all between dichalcogenides of Mo, W or Pt, were missed by 0.07 eV on average, and the difference between two that share a sheet by 0.13 eV, against 0.29 for predicting no change. Three are differences of excitons' energies that neglect their binding, so are probably too small (Baranowski 2017, Catanzaro 2023, Zhao 2024), one is converted from a valence offset (Li 2021, with Goryca 2019's gaps), and the only one from tunnelling spectra was missed by 0.26 eV (Zhang 2025). No polar sheet, no sheet of Zr, Hf or Pd, and no gap or binding energy was checked.", "properties": {"barrier for electrons": {"bar": "missed, with only five measured junctions and four independent changes, where it asks for six of each (their error in a change was 0.13 eV, against 0.29 for predicting none)", "least_change_taken_as_resolved": "0.3 eV"}}, "failed": {"barrier for holes": "an error in a change of 1.12 eV, against a bar of 0.35 and 1.07 for predicting no change, mostly through three doubtful measurements among nine"}}, "first": {"name": "MoSeS", "formula": "MoSeS", "structure_type": "trigonal prisms, like MoS₂", "edges_against_the_facing_vacuum_eV": {"r2SCAN": {"valence": -6.197, "conduction": -4.538}, "HSE06": {"valence": -6.444, "conduction": -4.41}, "HSE06_with_spin_orbit_shift": {"valence": -6.354, "conduction": -4.416}}, "edges_in_this_cell's_zone": ["K", "K"], "gap_eV": 1.938, "least_direct_gap_eV": 1.938, "vacuum_rise_from_far_to_facing_side_eV": 0.748, "before_relaxing": {"symbols": ["S", "Mo", "Se"], "cell": [[3.1571, 0.0, 0.0], [-1.57855, 2.734129, 0.0], [0.0, 0.0, 17.374148]], "positions": [[-0.0, 1.822753, 7.0], [0.0, 0.0, 8.576602], [-0.0, 1.822753, 10.374148]]}, "relaxed": {"symbols": ["S", "Mo", "Se"], "cell": [[3.239897, 0.0, 0.0], [-1.619949, 2.805833, 0.0], [0.0, 0.0, 17.215508]], "positions": [[-0.0, 1.870555, 7.0], [-0.0, 0.0, 8.522285], [-0.0, 1.870555, 10.215508]]}}, "second": {"name": "MoSTe", "formula": "MoTeS", "structure_type": "trigonal prisms, like MoS₂", "edges_against_the_facing_vacuum_eV": {"r2SCAN": {"valence": -4.525, "conduction": -3.407}, "HSE06": {"valence": -4.752, "conduction": -3.243}, "HSE06_with_spin_orbit_shift": {"valence": -4.738, "conduction": -3.248}}, "edges_in_this_cell's_zone": ["0.06 Å⁻¹ from Γ", "K"], "gap_eV": 1.49, "least_direct_gap_eV": 1.747, "vacuum_rise_from_far_to_facing_side_eV": -1.564, "before_relaxing": {"symbols": ["S", "Mo", "Te"], "cell": [[3.1571, 0.0, 0.0], [-1.57855, 2.734129, 0.0], [0.0, 0.0, 17.622371]], "positions": [[-0.0, 1.822753, 7.0], [0.0, 0.0, 8.576602], [-0.0, 1.822753, 10.622371]]}, "relaxed": {"symbols": ["S", "Mo", "Te"], "cell": [[3.353592, 0.0, 0.0], [-1.676796, 2.904296, 0.0], [0.0, 0.0, 17.358721]], "positions": [[-0.0, 1.936197, 7.0], [-0.0, 0.0, 8.468787], [-0.0, 1.936197, 10.358721]]}}, "alignment": "type II, with electrons in MoSeS and holes in MoSTe, 0.50 eV apart", "barriers_from_first_into_second_eV": {"electron": 0.989, "hole": -1.437}, "stack": {"principal_strains": [[-0.0028, -0.0028], [0.0028, 0.0028]], "spacing_A": 3.627, "rigid_binding_meV_per_A2": 18.11, "rise_of_second_sheet_by_the_dipole_eV": -0.179, "before_relaxing": {"symbols": ["S", "Mo", "Se", "S", "Mo", "Se", "S", "Mo", "Se", "S", "Mo", "Se", "S", "Mo", "Se", "S", "Mo", "Se", "S", "Mo", "Se", "S", "Mo", "Se", "S", "Mo", "Se", "S", "Mo", "Se", "S", "Mo", "Se", "S", "Mo", "Se", "S", "Mo", "Se", "S", "Mo", "Te", "S", "Mo", "Te", "S", "Mo", "Te", "S", "Mo", "Te", "S", "Mo", "Te", "S", "Mo", "Te", "S", "Mo", "Te", "S", "Mo", "Te", "S", "Mo", "Te", "S", "Mo", "Te", "S", "Mo", "Te", "S", "Mo", "Te"], "cell": [[11.649444, 0.0, 0.0], [-5.824722, 10.088714, 0.0], [0.0, 0.0, 24.066229]], "positions": [[-1.344167, 8.019234, 10.215508], [-2.688333, 9.312659, 8.693223], [-1.344167, 8.019234, 7.0], [1.792222, 7.243179, 10.215508], [0.448056, 8.536604, 8.693223], [1.792222, 7.243179, 7.0], [4.928611, 6.467124, 10.215508], [3.584445, 7.760549, 8.693223], [4.928611, 6.467124, 7.0], [8.065, 5.691069, 10.215508], [6.720833, 6.984494, 8.693223], [8.065, 5.691069, 7.0], [-0.448056, 4.915014, 10.215508], [-1.792222, 6.208439, 8.693223], [-0.448056, 4.915014, 7.0], [2.688333, 4.138959, 10.215508], [1.344167, 5.432384, 8.693223], [2.688333, 4.138959, 7.0], [5.824722, 3.362905, 10.215508], [4.480556, 4.656329, 8.693223], [5.824722, 3.362905, 7.0], [8.961111, 2.58685, 10.215508], [7.616944, 3.880275, 8.693223], [8.961111, 2.58685, 7.0], [0.448055, 1.810795, 10.215508], [-0.896111, 3.10422, 8.693223], [0.448055, 1.810795, 7.0], [3.584444, 1.03474, 10.215508], [2.240278, 2.328165, 8.693223], [3.584444, 1.03474, 7.0], [6.720833, 0.258685, 10.215508], [5.376667, 1.55211, 8.693223], [6.720833, 0.258685, 7.0], [4.0325, 9.571344, 10.215508], [8.513055, 0.776055, 8.693223], [4.0325, 9.571344, 7.0], [-4.480556, 8.795289, 10.215508], [0.0, 0.0, 8.693223], [-4.480556, 8.795289, 7.0], [8.076296, 0.17, 17.066229], [9.047083, 1.851452, 15.597442], [8.076296, 0.17, 13.707508], [5.163935, 5.214357, 17.066229], [6.134722, 6.895809, 15.597442], [5.163935, 5.214357, 13.707508], [5.163935, 1.851453, 17.066229], [6.134722, 3.532905, 15.597442], [5.163935, 1.851453, 13.707508], [-0.660786, 8.577262, 17.066229], [6.134722, 0.17, 15.597442], [-0.660786, 8.577262, 13.707508], [2.251574, 6.895809, 17.066229], [3.222361, 8.577261, 15.597442], [2.251574, 6.895809, 13.707508], [2.251574, 3.532905, 17.066229], [3.222361, 5.214357, 15.597442], [2.251574, 3.532905, 13.707508], [2.251574, 0.17, 17.066229], [3.222361, 1.851452, 15.597442], [2.251574, 0.17, 13.707508], [-0.660787, 5.214357, 17.066229], [0.31, 6.895809, 15.597442], [-0.660787, 5.214357, 13.707508], [-0.660787, 1.851453, 17.066229], [0.31, 3.532905, 15.597442], [-0.660787, 1.851453, 13.707508], [5.163936, 8.577262, 17.066229], [0.31, 0.17, 15.597442], [5.163936, 8.577262, 13.707508], [-3.573148, 6.895809, 17.066229], [-2.602361, 8.577261, 15.597442], [-3.573148, 6.895809, 13.707508], [8.076296, 3.532905, 17.066229], [-2.602361, 5.214357, 15.597442], [8.076296, 3.532905, 13.707508]]}, "relaxed": {"symbols": ["S", "Mo", "Se", "S", "Mo", "Se", "S", "Mo", "Se", "S", "Mo", "Se", "S", "Mo", "Se", "S", "Mo", "Se", "S", "Mo", "Se", "S", "Mo", "Se", "S", "Mo", "Se", "S", "Mo", "Se", "S", "Mo", "Se", "S", "Mo", "Se", "S", "Mo", "Se", "S", "Mo", "Te", "S", "Mo", "Te", "S", "Mo", "Te", "S", "Mo", "Te", "S", "Mo", "Te", "S", "Mo", "Te", "S", "Mo", "Te", "S", "Mo", "Te", "S", "Mo", "Te", "S", "Mo", "Te", "S", "Mo", "Te", "S", "Mo", "Te"], "cell": [[11.649444, 0.0, 0.0], [-5.824722, 10.088714, 0.0], [0.0, 0.0, 24.204178]], "positions": [[-1.346564, 8.017005, 10.221019], [-2.689327, 9.312957, 8.69793], [-1.344816, 8.019529, 7.000375], [1.7885, 7.245318, 10.218115], [0.446373, 8.536952, 8.696263], [1.79249, 7.243213, 7.000136], [4.928415, 6.468186, 10.222801], [3.584113, 7.761094, 8.697322], [4.928557, 6.46721, 7.00056], [8.065157, 5.68715, 10.222525], [6.721086, 6.984513, 8.698083], [8.064964, 5.69107, 7.000498], [-0.446638, 4.913401, 10.21673], [-1.79266, 6.207606, 8.696179], [-0.448347, 4.914491, 7.0], [2.691117, 4.141994, 10.218853], [1.34428, 5.432822, 8.695235], [2.688099, 4.139076, 7.000165], [5.825615, 3.363247, 10.228132], [4.481683, 4.657105, 8.697024], [5.824527, 3.36294, 7.001594], [8.961093, 2.584379, 10.223624], [7.617092, 3.879254, 8.697393], [8.961005, 2.586644, 7.000568], [0.450275, 1.81074, 10.222771], [-0.895854, 3.102907, 8.696578], [0.4479, 1.81116, 7.000561], [3.585378, 1.036418, 10.22435], [2.240617, 2.328671, 8.697051], [3.584011, 1.03476, 7.000673], [6.717516, 0.259502, 10.224191], [5.376102, 1.552825, 8.697563], [6.720485, 0.258507, 7.00059], [4.031098, 9.572172, 10.224921], [8.512281, 0.775304, 8.697556], [4.031904, 9.570984, 7.000754], [-4.480929, 8.79505, 10.225395], [-0.000168, -0.000335, 8.69832], [-4.480415, 8.794962, 7.000829], [8.077181, 0.170201, 17.203868], [9.046744, 1.852035, 15.737821], [8.077515, 0.170667, 13.848052], [5.164487, 5.214681, 17.203914], [6.134629, 6.895715, 15.737212], [5.164111, 5.211252, 13.848585], [5.16447, 1.851528, 17.203761], [6.134427, 3.532549, 15.737849], [5.164728, 1.850805, 13.846763], [-0.66019, 8.57748, 17.20403], [6.135803, 0.170424, 15.738053], [-0.657487, 8.579725, 13.851125], [2.252378, 6.896057, 17.204151], [3.223417, 8.577452, 15.737868], [2.253925, 6.893671, 13.853591], [2.252093, 3.532865, 17.204076], [3.222697, 5.213185, 15.738678], [2.249789, 3.530033, 13.852215], [2.252052, 0.17001, 17.203993], [3.222521, 1.850389, 15.737842], [2.251563, 0.170438, 13.84819], [-0.660286, 5.214629, 17.204178], [0.310649, 6.896291, 15.739244], [-0.662282, 5.216334, 13.854825], [-0.660115, 1.851524, 17.204025], [0.309314, 3.532508, 15.738833], [-0.664181, 1.852079, 13.849893], [5.164679, 8.577535, 17.204039], [0.309939, 0.169839, 15.737009], [5.164515, 8.576131, 13.848315], [-3.572734, 6.896225, 17.204025], [-2.602049, 8.577724, 15.737565], [-3.572747, 6.897814, 13.849412], [8.076852, 3.533266, 17.203833], [-2.603333, 5.215156, 15.738427], [8.074184, 3.534368, 13.84797]]}}, "run_times": ["r²SCAN+rVV10 relaxation of a free sheet in VASP, on 10×10 k-points, 2 runs (3 atoms): 259 to 472 s each on 16 vCPUs (AMD EPYC, Intel Xeon).", "r²SCAN and HSE06 bands of a free sheet in VASP, on 18×18 k-points, 2 runs (3 atoms): 262 to 279 s each on 16 vCPUs (Intel Xeon).", "r²SCAN bands of a free sheet with spin–orbit coupling in VASP, on 36×36 k-points, 2 runs (3 atoms): 435 to 470 s each on 16 vCPUs (Intel Xeon).", "r²SCAN+rVV10 search for the stack's spacing in VASP, on 2×2 k-points (75 atoms): 1,708 s on 60 vCPUs (Intel Xeon).", "r²SCAN+rVV10 relaxation of the stack in VASP, on 2×2 k-points (75 atoms): 988 s on 60 vCPUs (Intel Xeon).", "r²SCAN+rVV10 energy and dipole of the stack in VASP, on 2×2 k-points (75 atoms): 768 s on 60 vCPUs (AMD EPYC).", "r²SCAN+rVV10 energy and dipole of the stack's lower sheet in VASP, on 2×2 k-points (39 atoms): 1,123 s on 60 vCPUs (AMD EPYC).", "r²SCAN+rVV10 energy and dipole of the stack's upper sheet in VASP, on 2×2 k-points (36 atoms): 283 s on 60 vCPUs (Intel Xeon)."]}